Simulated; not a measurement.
{"material": "amorphous Al₅₄Si₂₈Ti₁₈ oxide", "family": "silicate glasses and oxynitrides", "design": {"base": "Al", "second": "Si", "second_percent": 28, "third": "Ti", "third_percent": 18, "fourth": null, "fourth_percent": 0, "nitrogen": 0}, "nominal_atomic_percent": {"Al": 19.78, "O": 63.37, "Si": 10.26, "Ti": 6.59}, "method": "One cell of this glass, which learned potentials quenched from the melt and DFT then relaxed. One cell's values scatter about the glass's. Springs kept the hot anions from pairing. So fast a quench leaves more disorder than a real glass has, and the composition may really crystallise or unmix. VASP then calculated the cells in r²SCAN+rVV10 at one k-point, without spin. A cell counts as relaxed if no force is over 0.15 eV/Å. A learned potential proposes how the ions follow a strain or a field, and directions in which it slides are pinned. That can leave one cell's modulus a fifth too high. The moduli are Voigt's averages, an upper bound. Neighbours are counted within 1.32 times the cation's usual distance to its three nearest anions, and their means are over the cations. The mean bond length averages each kind of bond's median. The formation energy is from the elements' crystals and molecules, whose runs had their own cutoff and k-meshes, with no correction. The electrons' responses are plain r²SCAN's. The spectrum is of independent electrons on a finer mesh, with the empty bands raised by HSE06's shift. Tauc's line is fitted where α is 30,000 to 200,000 per cm, and no gap is given where it ends well below the cells' lowest transitions. The index is at 633 nm, from ε∞ in a finite field, with that spectrum's dispersion.", "check_against_measurements": {"summary": "Against measurements on dense films and bulk glasses of oxides and oxynitrides, this method's mean error, and its root-mean-square error in a change, were: density 1% low and 5% (45 cases); Young's modulus 18% low and 21% (29 cases); index 1% high and 3% (34 cases); dielectric constant κ 3% low and 37% (76 cases); Tauc gap 13% low and 23% (31 cases, and 1 with no value). Over amorphous materials of all sorts, they were 1% high and 2% for 50 bond lengths, and 1% high and 13% for 53 coordination numbers. No formation energy or thermal conductivity was compared.", "properties": {"density": {"bar": "met", "least_change_taken_as_resolved": "12%"}, "Young's modulus": {"bar": "missed, with an error in a change of 21% (23% among films), against a bar of 11% and 64% for predicting no change", "least_change_taken_as_resolved": "26%"}, "refractive index": {"bar": "missed, with an error in a change of 4.1% among films, against a bar of 3.5% and 19% for predicting no change", "least_change_taken_as_resolved": "7%"}, "dielectric constant κ": {"bar": "missed, with an error in a change of 37% (45% among films), against a bar of 15% and 90% for predicting no change", "least_change_taken_as_resolved": "57%"}, "Tauc gap": {"bar": "missed, with an error in a change of 23%, against a bar of 9% and 39% for predicting no change", "least_change_taken_as_resolved": "26%"}, "mean bond length": {"bar": "missed, with an error in a change of 2.7% among films, against a bar of 2% and 22% for predicting no change", "least_change_taken_as_resolved": "4%"}, "mean coordination number": {"bar": "missed, with an error in a change of 13% (15% among films), against a bar of 10% and 69% for predicting no change", "least_change_taken_as_resolved": "17%"}}}, "atoms_in_the_cell": {"Al": 20, "O": 64, "Si": 10, "Ti": 7}, "density_g_per_cm3": 3.242, "youngs_modulus_gpa": 139.605, "mean_coordination": 4.649, "mean_bond_length_angstrom": 1.804, "formation_energy_ev_per_atom": -3.117, "bulk_modulus_gpa": 111.222, "shear_modulus_gpa": 54.077, "failures": [], "structure_from_the_learned_potential": {"cubic_cell_side_angstrom": 10.368, "positions_angstrom": {"Al": [[1.887, 6.903, 5.661], [2.381, 9.277, 4.039], [8.384, 0.676, 3.284], [9.405, 3.403, 2.736], [2.146, 2.748, 3.235], [8.609, 1.909, 6.605], [9.123, 8.554, 7.869], [0.491, 1.404, 4.995], [4.793, 7.86, 5.356], [6.968, 3.584, 8.128], [7.38, 8.321, 10.263], [2.762, 5.017, 7.377], [9.412, 3.336, 9.665], [2.769, 7.133, 9.82], [0.231, 6.48, 3.155], [0.234, 1.413, 0.791], [4.889, 9.346, 9.89], [7.083, 8.549, 3.16], [7.728, 6.805, 5.445], [9.824, 8.847, 4.895]], "O": [[7.717, 1.173, 8.007], [3.413, 9.976, 5.724], [8.733, 5.439, 5.952], [2.589, 4.153, 4.157], [9.546, 0.257, 1.726], [5.394, 2.875, 8.41], [3.544, 6.073, 8.564], [9.018, 1.049, 5.089], [3.629, 6.931, 0.92], [1.639, 1.615, 1.891], [0.188, 1.848, 6.764], [1.023, 7.091, 10.162], [3.083, 7.776, 4.635], [3.908, 2.534, 2.342], [5.252, 4.076, 4.916], [4.337, 5.748, 3.167], [0.016, 4.788, 9.266], [2.25, 0.663, 8.0], [9.434, 5.204, 2.808], [6.103, 6.776, 6.107], [9.467, 6.796, 8.288], [3.513, 5.731, 5.882], [0.835, 9.969, 4.743], [1.167, 5.488, 6.698], [7.223, 7.656, 1.547], [4.479, 8.176, 7.094], [8.79, 8.142, 6.136], [8.835, 3.485, 7.774], [0.36, 2.766, 3.752], [5.357, 1.48, 4.273], [3.26, 8.779, 9.367], [5.124, 0.112, 8.429], [7.144, 4.848, 1.855], [3.576, 0.122, 3.359], [8.096, 2.382, 3.092], [1.719, 9.087, 2.324], [5.746, 8.645, 4.22], [1.807, 6.254, 2.71], [9.829, 3.013, 1.021], [2.715, 4.449, 1.255], [0.423, 7.3, 4.693], [2.339, 1.722, 4.731], [10.225, 9.893, 7.843], [1.802, 8.059, 7.033], [9.148, 8.59, 10.04], [7.726, 6.809, 3.667], [6.7, 9.997, 10.204], [6.812, 10.331, 2.573], [2.734, 3.386, 7.786], [7.6, 3.537, 9.903], [6.244, 2.201, 1.307], [5.092, 4.205, 0.426], [7.028, 2.808, 6.237], [6.488, 5.3, 8.152], [8.604, 9.304, 3.757], [9.79, 7.643, 2.141], [4.407, 1.895, 6.269], [5.77, 7.711, 9.568], [1.192, 10.228, 0.185], [4.401, 10.211, 1.001], [3.395, 2.185, 10.163], [0.046, 1.798, 9.346], [8.8, 6.079, 0.447], [7.427, 8.94, 8.138]], "Si": [[6.591, 3.729, 0.837], [3.812, 3.302, 0.885], [10.023, 6.313, 9.803], [3.786, 0.958, 4.918], [0.628, 0.911, 8.055], [3.933, 4.894, 4.485], [5.646, 2.627, 5.45], [3.162, 5.877, 2.01], [8.115, 6.195, 2.055], [6.786, 0.011, 8.578]], "Ti": [[9.794, 5.149, 7.273], [3.848, 2.098, 8.307], [5.371, 0.975, 2.274], [2.999, 9.244, 7.492], [10.304, 9.021, 1.099], [2.567, 0.065, 1.424], [5.412, 6.683, 8.023]]}}, "structure_relaxed_by_dft": {"cubic_cell_side_angstrom": 10.373, "positions_angstrom": {"Al": [[1.884, 6.904, 5.666], [2.379, 9.279, 4.063], [8.391, 0.679, 3.282], [9.406, 3.408, 2.735], [2.147, 2.739, 3.236], [8.611, 1.904, 6.606], [9.13, 8.552, 7.882], [0.491, 1.407, 4.996], [4.798, 7.875, 5.364], [6.976, 3.607, 8.132], [7.375, 8.324, 10.265], [2.767, 5.022, 7.386], [9.419, 3.33, 9.672], [2.777, 7.142, 9.826], [0.234, 6.485, 3.159], [0.238, 1.411, 0.793], [4.88, 9.361, 9.897], [7.082, 8.557, 3.159], [7.734, 6.81, 5.45], [9.824, 8.852, 4.9]], "O": [[7.734, 1.136, 7.989], [3.416, 9.973, 5.723], [8.738, 5.447, 5.967], [2.586, 4.151, 4.146], [9.554, 0.261, 1.736], [5.419, 2.87, 8.408], [3.539, 6.088, 8.569], [9.021, 1.06, 5.081], [3.629, 6.966, 0.931], [1.64, 1.602, 1.893], [0.188, 1.845, 6.767], [1.03, 7.097, 10.165], [3.087, 7.777, 4.65], [3.897, 2.533, 2.326], [5.243, 4.07, 4.928], [4.34, 5.742, 3.166], [0.02, 4.783, 9.267], [2.254, 0.663, 8.008], [9.446, 5.206, 2.808], [6.105, 6.787, 6.105], [9.489, 6.796, 8.289], [3.51, 5.728, 5.889], [0.829, 9.975, 4.76], [1.169, 5.498, 6.706], [7.227, 7.666, 1.548], [4.483, 8.181, 7.104], [8.792, 8.15, 6.142], [8.841, 3.475, 7.787], [0.359, 2.756, 3.746], [5.359, 1.484, 4.261], [3.254, 8.792, 9.37], [5.12, 0.108, 8.425], [7.154, 4.859, 1.854], [3.575, 0.113, 3.36], [8.091, 2.386, 3.087], [1.7, 9.088, 2.356], [5.739, 8.656, 4.212], [1.81, 6.268, 2.713], [9.836, 3.01, 1.025], [2.719, 4.473, 1.233], [0.424, 7.312, 4.696], [2.344, 1.717, 4.731], [10.234, 9.892, 7.855], [1.804, 8.067, 7.038], [9.149, 8.603, 10.044], [7.739, 6.819, 3.673], [6.698, 10.006, 10.202], [6.818, 10.336, 2.562], [2.749, 3.383, 7.772], [7.61, 3.539, 9.906], [6.25, 2.207, 1.306], [5.102, 4.213, 0.425], [7.039, 2.808, 6.24], [6.498, 5.318, 8.162], [8.604, 9.312, 3.762], [9.785, 7.638, 2.143], [4.42, 1.877, 6.27], [5.75, 7.72, 9.59], [1.188, 10.225, 0.202], [4.391, 10.225, 1.001], [3.394, 2.206, 10.146], [0.05, 1.791, 9.356], [8.804, 6.083, 0.441], [7.422, 8.91, 8.155]], "Si": [[6.602, 3.74, 0.839], [3.812, 3.317, 0.873], [10.034, 6.31, 9.81], [3.796, 0.954, 4.917], [0.63, 0.908, 8.059], [3.928, 4.894, 4.49], [5.658, 2.623, 5.451], [3.165, 5.894, 2.011], [8.131, 6.212, 2.058], [6.786, 10.369, 8.57]], "Ti": [[9.806, 5.134, 7.277], [3.861, 2.099, 8.307], [5.383, 0.981, 2.268], [2.997, 9.254, 7.495], [10.3, 9.022, 1.103], [2.562, 0.042, 1.453], [5.426, 6.71, 8.024]]}}, "run_times": ["melt and quench on the learned potential PET-MAD-S 1.6 (with VASP's single points, to correct its pressure), 6 runs (101 atoms): 6,722 to 8,870 s each on 4 vCPUs (AMD EPYC).", "r²SCAN+rVV10 relaxation in VASP, 6 runs (101 atoms): 322 to 899 s each on 16 vCPUs (AMD EPYC, Intel Xeon).", "r²SCAN response to a field in VASP, 4 runs (101 atoms): 637 to 1,458 s each on 16 vCPUs (AMD EPYC, Intel Xeon).", "r²SCAN+rVV10 force constants in VASP, 4 runs (101 atoms): 481 to 877 s each on 16 vCPUs (AMD EPYC, Intel Xeon).", "r²SCAN+rVV10 elastic constants in VASP, 5 runs (101 atoms): 694 to 1,197 s each on 16 vCPUs (AMD EPYC, Intel Xeon).", "HSE06 levels in VASP, 4 runs (101 atoms): 113 to 153 s each on 16 vCPUs (AMD EPYC, Intel Xeon).", "r²SCAN optical spectrum in VASP, 4 runs (101 atoms): 529 to 898 s each on 16 vCPUs (AMD EPYC).", "r²SCAN+rVV10 elastic constants in VASP, with no result: 1,127 s on 16 vCPUs (AMD EPYC)."]}